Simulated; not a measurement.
{"formula": "BaZn(CO3)2", "space_group": "R-3", "property": "large polarons", "method": {"name": "r²SCAN, by Fröhlich's model and Feynman's solution of it, from the band masses, the Born charges and the vibrations at Γ", "program": "dft", "known_error": "In our tests on six simple semiconductors and halides, the electrons' coupling lay within 20% of the value that follows from measurements in five (listed by Devreese, arXiv:cond-mat/0004497) and was half of it in CuCl (whose measured phonon we took from memory), and holes, edges of d or f bands and compounds of Pb, Bi or Po weren't tested."}, "notes": ["The remaining notes are on the crystal's structure and ground state.", "The gap in r²SCAN is typically 20 to 30% too narrow, by our tests."], "caution": "Some of these results are doubtful; see the notes after them.", "values": {"electron_frohlich_coupling": null, "electron_polaron_binding_meV": null, "electron_polaron_mass_m_e": null, "hole_frohlich_coupling": null, "hole_polaron_binding_meV": null, "hole_polaron_mass_m_e": null, "mean_longitudinal_polar_phonon_meV": null}, "structure": {"cell": {"a": 5.015, "c": 17.078}, "sites": [["Ba", "3a", 0, 0, 0], ["Zn", "3b", 0, 0, 0.5], ["C", "6c", 0, 0, 0.2378], ["O", "18f", 0.0442, 0.4673, 0.9069]], "relaxed_in": "r²SCAN", "starting_structure": "a calculated one, made by putting other elements into a structure from the Materials Project or the Crystallography Open Database and relaxing it with the learned potential PET-OMat"}, "ground_state": {"method": "r²SCAN", "program": "dft", "energy_above_hull_meV_per_atom": 25, "magnetic_order": "none"}, "notes_on_the_results": {"notes": ["A vibration at Γ is imaginary, at 46i cm⁻¹, so the crystal would distort. That vibration's kinetic energy is 70% O and 26% Ba. The model can't be solved with that vibration. ε∞, which doesn't depend on the vibrations, is 2.90."]}, "run_times": {"this_property": ["r²SCAN DFPT Γ-point phonons, permittivity and Born charges with their ground state (10 atoms, 81 k-points, further k-points of its own for the field's response): 21 s on 16 vCPUs (Intel Xeon).", "r²SCAN single point with band energies, 4 runs (10 atoms, 81 k-points): from 10 s (bands at 15 k-points) to 17 s (bands at 77 k-points) on 4 vCPUs (Intel Xeon), summing to 50 s.", "r²SCAN single point with band energies (10 atoms, 81 k-points, bands at 189 k-points): 4 s on 16 vCPUs (AMD EPYC).", "Together these used 10 vCPU-minutes."]}}